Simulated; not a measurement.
{"step": "Ni(tmeda)Cl* → NiCl* + tmeda*", "abbreviations": {"tmeda": "tetramethylethylenediamine, C6H16N2"}, "face": "NiAl(110)", "about": "Part of a network of reactions for the thermal atomic layer deposition of NiAl on itself. The slab was cut from the crystal at rev-vdW-DF2's lattice (a = 2.881 Å), and is 6.2 Å thick, with its lowest 50% of atoms held and Al and Ni outermost. In rev-vdW-DF2 it had the lowest surface energy of 8 endings of 5 low-index faces that aren't polar, each in its smallest cell, at chemical potentials midway between those of the film's equilibria with its two neighbouring solids. In rev-vdW-DF2's tests of this slab with Cl, CO and an adatom, a finer k-mesh than the energies' moved an energy of adsorption by up to 0.02 eV (1.2%), a wider cell (where the site was the same) by 0.01 eV (1.1%), and more held layers by 0.04 eV (2.9%), where the percentages are of those energies' mean size.", "method": "Plane-wave PAW DFT in our DFT code. rev-vdW-DF2 made the structures and vibrations, from starts that learned potentials proposed, and r²SCAN+rVV10, optB88-vdW and RPBE are single points on those structures. optB88-vdW is close kin to rev-vdW-DF2, so their agreement shows little, and RPBE has no dispersion, so it binds large fragments too weakly. A star marks what is adsorbed. Each fragment is alone in its cell on a clean face, where a film that grows is crowded and rough. Energies are electronic, with no zero-point energy unless they say so. The slab is Al56Ni56, with its lowest 56 atoms held, in a cell of 1.64 nm² by 25 Å, with a dipole correction. Its k-mesh is 2×2 shifted for structures and 3×3 for energies, which are extrapolated from a Gaussian smearing of 0.2 eV. Each energy had a search for lower electronic states. rev-vdW-DF2's also tested for a magnet, and the other methods have spin only where it found one. Wavenumbers are with the slab held still, so by the reduced mass the stretch of a bond to one of its atoms is too low, by up to about half where that atom is much the lighter. Reactants and products are each at their lowest found, and apart, from runs that aren't among those timed here. Atoms count as bonded within 1.22 times the sum of their covalent radii plus 0.1 Å, and hollows of different stacking aren't told apart.", "search": "The learned potential PET-MAD began 32 scans, and refined the lowest, which it also tried at 24 other places. Another learned potential climbed from 32 copies of the lowest tops. DFT tried 4 of the lowest paths, and a lower one may exist. Moves between sites and conformers are taken to be faster than the step. One calculator jumped between all these structures, which is the likely cause of any warning on its trajectory's energy.", "known_errors": ["Against 15 barriers of small molecules on Ru, Rh, Ir and NiAl, derived from measurements (three are those of functionals that match molecular beams, one of them RPBE), the mean absolute error was 0.41 eV (46% of the mean size) in rev-vdW-DF2, 0.50 (55%) in r²SCAN+rVV10, 0.35 (39%) in optB88-vdW and 0.16 (18%) in RPBE. On average rev-vdW-DF2 put the 7 from the gas 0.56 eV (77%) too low, the 5 splittings on the surface 0.29 eV (31%) too low and the 3 recombinations 0.28 eV (22%) too high. In rev-vdW-DF2, 29 differences between them of over 0.2 eV (0.87 on average) were 58% off, and 86% had the right sign. So rev-vdW-DF2 missed our pass mark (0.2 eV and 25%, with differences under 50% off and 85% right in sign). RPBE met it. Trends between faces are barely tested. No measured case had a halogen, a precursor or a large ligand, or was on Mo or a silicide.", "In all 26 whole reactions that were checked against tabulated enthalpies (of metal halides, carbonyls and RuO₄), all four methods put the way from the gaseous precursor to the film too far uphill, by a mean 1.6 to 1.9 eV a molecule (47% to 57% of the mean size). Their spread doesn't show this error, and how it's shared among the steps is unknown.", "A random 162 steps were searched again on PET-MAD alone, about three times as hard and from another seed. In rev-vdW-DF2 its top was over 0.1 eV lower (about 14% of a typical barrier) in 24, and that much higher in 11. Only 10 of the lower ones were converged saddles that lead to the products, and those were at most 0.5 eV lower.", "As a test of the program alone, VASP made r²SCAN+rVV10 single points on the same structures for 1099 steps of smaller fragments without spin. Its barriers differed from our DFT code's by a mean 0.004 eV (0.6% of their mean size), and by at most 0.03."], "outcome": "The top is a saddle that was converged on DFT's forces, with a negative curvature along its mode. DFT relaxations from its two sides gave the structures before and after it. Those could stop at 0.05 eV/Å, so either may be a shelf and no true minimum.", "top_above_the_reactants_eV": {"rev-vdW-DF2": 0.62, "r²SCAN+rVV10": 0.79, "optB88-vdW": 0.56, "RPBE": 0.53, "range": "0.26 eV, 42% of their mean size (0.23 eV without RPBE)"}, "reaction_energy_eV": {"rev-vdW-DF2": 0.26, "r²SCAN+rVV10": 0.41, "optB88-vdW": 0.24, "RPBE": 0.32, "range": "0.17 eV, 55% of their mean size (0.17 eV without RPBE)", "signs": "agree"}, "rates": {"about": "By transition-state theory, at kT/h over the highest in free energy of the top and the two sides, with no tunnelling, diffusion or count of equivalent paths. Where two fragments meet, a constant is per site, and is to be multiplied by both coverages. The adsorbate's atoms vibrate harmonically on a rigid slab, with imaginary modes and those under 50 cm⁻¹ raised to that, which understates the entropy of what is loosely bound.", "°C": [200, 300, 400], "forward": {"rev-vdW-DF2_zero_point_change_to_the_top_eV": -0.04, "rev-vdW-DF2_prefactor_over_the_top_at_300_°C_per_s": "2.2e+13", "log10_rate_constant_per_s": {"rev-vdW-DF2": [7.2, 8.3, 9.1], "r²SCAN+rVV10": [5.4, 6.8, 7.8], "optB88-vdW": [7.8, 8.8, 9.5], "RPBE": [8.1, 9.0, 9.7], "range": [2.7, 2.2, 1.9], "range_without_RPBE": [2.4, 2.0, 1.7]}}, "backward": {"rev-vdW-DF2_zero_point_change_to_the_top_eV": 0.0, "rev-vdW-DF2_prefactor_over_the_top_at_300_°C_per_s": "1.7e+13", "log10_rate_constant_per_s": {"rev-vdW-DF2": [9.4, 10.1, 10.6], "r²SCAN+rVV10": [9.3, 10.0, 10.5], "optB88-vdW": [9.8, 10.4, 10.9], "RPBE": [11.0, 11.4, 11.7], "range": [1.7, 1.4, 1.2], "range_without_RPBE": [0.5, 0.4, 0.4]}}}, "in_rev-vdW-DF2": {"apart": {"Ni(tmeda)Cl*": "Ni to 2 Al and 2 Ni; N to 1 Al; Cl to 1 Ni", "NiCl*": "Ni to 2 Al and 2 Ni; Cl to 1 Al", "tmeda*": "N to 1 Al (×2)"}, "along_the_path": {"before": {"eV_against_the_top_on_the_structures_mesh": -0.48, "parting_Ni1–N6_Å": 2.07, "bonded": "Ni to 2 Al and 2 Ni; N to 1 Al; Cl to 1 Al"}, "top": {"eV_against_the_top_on_the_structures_mesh": 0.0, "parting_Ni1–N6_Å": 2.96, "bonded": "Ni to 2 Al and 2 Ni; N to 1 Al; Cl to 1 Al"}, "after": {"eV_against_the_top_on_the_structures_mesh": -0.1, "parting_Ni1–N6_Å": 3.56, "bonded": "Ni to 2 Al and 2 Ni; N to 1 Al; Cl to 1 Al"}}, "at_the_top": {"bonds_to_the_slab_Å": {"Ni1–Ni(s)": [2.32, 2.33], "Ni1–Al(s)": [2.4, 2.43], "N17–Al(s)": [2.23], "Cl26–Al(s)": [2.54]}, "own_bonds_Å": {"C2–N6": 1.46, "N6–C7": 1.47, "N6–C11": 1.47, "C11–C14": 1.53, "C14–N17": 1.51, "N17–C18": 1.49, "N17–C22": 1.48, "Ni1–Cl26": 2.19}, "bader_charge_e": -1.21, "bader_charges_e": {"Ni1": -0.46, "C2": 0.3, "N6": -0.96, "C7": 0.3, "C11": 0.33, "C14": 0.27, "N17": -1.08, "C18": 0.28, "C22": 0.28, "Cl26": -0.67}, "work_function_eV": {"clean": 4.87, "with_it": 3.99}, "d_band_centre_of_the_bonded_atoms_when_clean_eV": -1.54, "largest_move_of_a_slab_atom_Å": 0.51, "wavenumbers_cm-1": "45i 45 50 65 72 75 94 108 117 145 155 177 184 212 247 261 270 299 304 322 340 357 405 442 456 466 537 753 790 881 947 969 1003 1006 1019 1059 1072 1076 1119 1141 1157 1175 1205 1234 1282 1315 1360 1375 1385 1391 1408 1410 1414 1418 1423 1426 1431 1435 1443 1444 1450 1460 2808 2833 2843 2902 2908 2924 2966 2970 2972 2985 2995 3002 3017 3018 3020 3029", "structure_Å": "Ni1 0.00 0.00 1.39; C2 1.55 -3.55 3.17; H3 0.90 -4.20 2.57; H4 1.56 -3.92 4.22; H5 2.56 -3.62 2.75; N6 1.04 -2.17 3.12; C7 -0.33 -2.17 3.63; H8 -0.37 -2.57 4.67; H9 -0.74 -1.15 3.63; H10 -0.97 -2.80 2.99; C11 1.87 -1.28 3.93; H12 1.36 -0.31 4.00; H13 1.91 -1.68 4.97; C14 3.33 -1.11 3.48; H15 3.66 -1.96 2.86; H16 3.95 -1.12 4.39; N17 3.73 0.14 2.72; C18 5.17 0.33 3.02; H19 5.32 0.43 4.11; H20 5.54 1.24 2.52; H21 5.75 -0.53 2.64; C22 3.02 1.35 3.20; H23 3.47 2.23 2.72; H24 1.96 1.32 2.91; H25 3.11 1.44 4.30; Cl26 -0.97 1.50 2.67; Al(s) -1.19 1.66 0.14; Al(s) 1.16 -1.69 0.09; Ni(s) 1.41 0.92 -0.20; Ni(s) -1.38 -0.99 -0.20; Al(s) 3.55 -0.03 0.50"}}, "notes": ["Whatever has over nine atoms other than H is in a wider cell than the rest. Each energy is taken against its own cell's clean slab."], "run_times": ["a search for a fragment's poses with the learned potential PET-MAD (138 atoms): 1,000 s on 16 vCPUs (AMD EPYC).", "a search for a step's saddles with the learned potential PET-MAD (138 atoms): 1,718 s on 16 vCPUs (Intel Xeon).", "rev-vdW-DF2 search for a saddle and its ends in our DFT code, with the learned potential PET-MAD choosing the steps, 2 runs (138 atoms): 734 to 1,699 s each on 16 vCPUs (AMD EPYC).", "rev-vdW-DF2 relaxation of a slab in our DFT code (112 atoms): 39 s on 16 vCPUs (AMD EPYC).", "rev-vdW-DF2 single point on a slab in our DFT code, with a search for lower electronic states, 3 runs (112 to 138 atoms): 30 to 998 s each on 16 vCPUs (AMD EPYC, Intel Xeon).", "r²SCAN+rVV10 single point on a slab in our DFT code, with a search for lower electronic states, 2 runs (112 to 138 atoms): 181 to 362 s each on 16 vCPUs (AMD EPYC, Intel Xeon).", "optB88-vdW single point on a slab in our DFT code, with a search for lower electronic states, 2 runs (112 to 138 atoms): 49 to 88 s each on 16 vCPUs (AMD EPYC).", "RPBE single point on a slab in our DFT code, with a search for lower electronic states, 2 runs (112 to 138 atoms): 39 to 198 s each on 16 vCPUs (AMD EPYC, Intel Xeon).", "searches for saddles and their ends with a learned potential, and not DFT (138 atoms): 18 s on one shared H100.", "rev-vdW-DF2 force constants of an adsorbate by finite differences in our DFT code, 5 runs (138 atoms): 773 to 2,384 s each on 16 vCPUs (AMD EPYC, Intel Xeon)."]}